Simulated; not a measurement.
{"material": "A free film of monoclinic (P2₁/c) ZrO2 with (010) faces, 5 layers of cations thick, at its crystal's own lattice, bare", "series": ["A free film of ZrO2 with faces that come from the fluorite cube's {100}, 5 layers of cations thick, at its crystal's own lattice, bare. What changes is the phase and its face.", "A free film of monoclinic (P2₁/c) ZrO2 with (010) faces, at its crystal's own lattice, bare. What changes is the thickness.", "A free film of a compound in the phase monoclinic (P2₁/c) with (010) faces, 5 layers of cations thick, at its crystal's own lattice, bare. What changes is the compound."], "method": "Plane-wave PAW DFT in VASP 6.6.1, with static nuclei and a 600 eV cutoff, on a neutral periodic film of Zr10O20 with 14 Å of vacuum and a dipole correction. It was cut from the crystal's r²SCAN+rVV10 structure (indexed on a cell of 5.130, 5.234 and 5.291 Å at 90.0°, 99.1° and 90.0°), with a face of 5.130 × 5.291 Å at 80.9°. Energies are on a 2×2 k-mesh that is shifted off Γ. Levels are on a 2×2 one with Γ, which can miss a band's edge, and so are HSE06's energies, as differences from r²SCAN+rVV10's. One-shot HSE06 is HSE06's energy and levels on r²SCAN+rVV10's orbitals, without self-consistency. There is no vibrational energy, substrate or electrode. The learned potential PET-MAD, with an electrostatic term of ours, relaxed 163 arrangements of a face on 1 cut between the layers of cations, with the inside held, and then 27 whole films. It also relaxed 16 starts made from the forms that like films take at another thickness or strain, in a smaller cell or in a like compound. With steps from PET-MAD, r²SCAN+rVV10 relaxed 5 structures, and this is the lowest that keeps the phase. The others ended +0.00, +0.00, +0.00 and +1.18 eV from it. One that only DFT keeps may have little or no barrier against leaving its phase. No larger cell was searched, and no other phase unless this film or a like one fell into it. Every atom was free, with no symmetry. The other functionals' values are single points on that structure and on its crystal's. By our own marks, a film keeps its phase if at most a twentieth of its middle layers' bonds break, as few are new, and as vectors they lie within 0.42 Å of the crystal's on average. A bond that moves by over 1.2 Å counts as broken.", "known_errors": ["r²SCAN+rVV10's bare surface energies, as means over Wulff shapes, against 17 measured on oxides, nearly all by calorimetry on powders: 28% off on average (our mark is 25%), and 7 are too large in size; the changes between them are 79% off (mark 50%), and 37 of 49 go the right way. This missed our marks. The measurements disagree too: monoclinic ZrO2 has 3.45 J/m² by its heat of solution (Radha et al., 2009), and 1.93 by that of adsorbing water (Drazin and Castro, 2015).", "r²SCAN+rVV10's shifts of the outer atoms, against 18 from diffraction on TiO2, Al2O3, MgO and ZnO: 64% off on average (our mark is 40%), and 12 are too large in size; 16 of 18 have the right sign. This missed our marks.", "The crystals' ionisation energies in HSE06, one-shot or self-consistent, against 9 from photoemission on oxides and GaN: 7% off on average (our mark is 10%), and 3 are too large in size; the changes between them are 71% off (mark 50%), and 24 of 27 go the right way. This missed our marks.", "A search with twice the effort, from another seed, found a lower form, by over 0.02 J/m², in 0 of 40 bare films that keep their phase. The largest gain was 0.00 J/m², or 0% of their mean surface energy.", "The records give the forms so found, but a film with no such start may have missed as much.", "In PBEsol, Quantum ESPRESSO's energies for each area differ from VASP's by 1.1% on average, in 82 of our bare films.", "On average over the 319 of our bare ZrO2 films that had both, one-shot HSE06 differs from self-consistent HSE06 by 0.2% in the energy for each area, +0.05 eV (+0.6%) in the ionisation energy and +0.12 eV (+2.4%) in the gap."], "thickness_at_the_crystal's_density_nm": 1.31, "r²SCAN+rVV10_phase": "Of the 28 bonds that its middle has as cut, it has broken 2, and it has made 0 new. As vectors they lie 0.42 Å from the crystal's. The coordination there is 6.6. That fails our marks, as its faces' rearrangement reaches its middle. But we count it as keeping its phase, since each half lies within 0.2 Å of a face of our film of 6 layers, which passes them, and their surface energies agree within 0.05 J/m² in r²SCAN+rVV10.", "energies": {"about": "The film's energy over that of its crystal, for the area of its two faces, so it's their mean.", "surface_energy_J_per_m2": {"r²SCAN+rVV10": 1.611, "r²SCAN": 1.402, "PBEsol": 1.341, "LDA": 1.583, "one-shot HSE06": 1.312, "HSE06": 1.313, "spread_as_percent_of_the_main_value": 19}, "the_compound's_usual_phase": "monoclinic (P2₁/c)", "the_film's_energy_over_that_phase's_crystal_meV_per_cation": {"r²SCAN+rVV10": 539.0, "r²SCAN": 469.0, "PBEsol": 448.6, "LDA": 529.4, "one-shot HSE06": 438.9, "HSE06": 439.4}}, "r²SCAN+rVV10_stress": {"about": "The film's stress beyond its crystal's, as the mean of its two faces. It's positive where a face would shrink, and x is along the cell's first axis.", "surface_stress_N_per_m": {"xx": 0.36, "yy": 4.68, "xy": 0.34}}, "levels_eV": {"the_top's_vacuum_over_the_bottom's": {"r²SCAN+rVV10": 0.0, "r²SCAN": 0.0, "PBEsol": 0.0, "LDA": 0.0, "HSE06": 0.0}, "about_the_edges": "Against the vacuum beside each face. The film's own edges are its last filled and first empty levels, wherever in the film they lie. The crystal's edges are those of the bulk, placed by the mean potential at the middle layers' cations, so they leave out surface states and confinement.", "the_film's_own_edges": {"r²SCAN+rVV10": {"top": {"ionisation_energy": 8.03, "electron_affinity": 4.45}, "bottom": {"ionisation_energy": 8.04, "electron_affinity": 4.45}, "gap": 3.58}, "one-shot HSE06": {"top": {"ionisation_energy": 8.77, "electron_affinity": 4.02}, "bottom": {"ionisation_energy": 8.77, "electron_affinity": 4.03}, "gap": 4.75}, "HSE06": {"top": {"ionisation_energy": 8.78, "electron_affinity": 4.12}, "bottom": {"ionisation_energy": 8.78, "electron_affinity": 4.13}, "gap": 4.66}}, "the_crystal's_edges": {"r²SCAN+rVV10": {"top": {"ionisation_energy": 8.06, "electron_affinity": 3.92}, "bottom": {"ionisation_energy": 8.07, "electron_affinity": 3.92}, "gap": 4.14}, "one-shot HSE06": {"top": {"ionisation_energy": 8.79, "electron_affinity": 3.48}, "bottom": {"ionisation_energy": 8.8, "electron_affinity": 3.49}, "gap": 5.31}, "HSE06": {"top": {"ionisation_energy": 8.81, "electron_affinity": 3.59}, "bottom": {"ionisation_energy": 8.81, "electron_affinity": 3.59}, "gap": 5.22}}}, "r²SCAN+rVV10_structure": {"about": "Coordinations are Hoppe's effective ones, with their weighted bond lengths. An anion's charge is Bader's, with its hydrogens'. A face's anions are those down to 1.2 Å under its outer layer of cations.", "space_group_within_0.05_A": "P-1", "its_cut_leaves_two_like_faces": true, "the_crystal": {"coordination": 6.7, "bond_A": 2.143, "bader_charge_e": 2.67, "anions": ["4 O on 3 cations at 2.10 Å, -1.31 e", "4 O on 4 cations at 2.21 Å, -1.36 e"]}, "layers_of_cations_from_the_top": {"coordination": [5.2, 6.5, 6.6, 6.5, 5.2], "bond_A": [2.092, 2.143, 2.139, 2.143, 2.092], "bader_charge_e": [2.62, 2.66, 2.67, 2.66, 2.62]}, "spacings_between_them_A": [2.404, 2.642, 2.641, 2.404], "their_changes_from_the_crystal's_percent": [-8.1, 1.0, 0.9, -8.1], "each_face's_anions_and_any_foreign_ones_inside": {"top": ["2 O on 2 cations at 1.99 Å, -1.24 e", "2 O on 4 cations at 2.23 Å, -1.38 e"], "bottom": ["2 O on 2 cations at 1.99 Å, -1.24 e", "2 O on 4 cations at 2.23 Å, -1.38 e"]}, "cell_A": [[5.13, 0.0, 0.0], [0.84, 5.224, 0.0], [0.0, 0.0, 26.2]], "fractional_positions": {"O": "0.5097 0.9830 0.7328; 0.0072 0.4877 0.7325; 0.0069 0.9826 0.6629; 0.5092 0.4868 0.6606; 0.4942 0.9921 0.6331; 0.0142 0.4668 0.6322; 0.8987 0.8700 0.5674; 0.4714 0.4533 0.5557; 0.3762 0.9293 0.5376; 0.9488 0.3398 0.5357; 0.0671 0.6120 0.4643; 0.6396 0.0224 0.4623; 0.5444 0.4985 0.4443; 0.1171 0.0819 0.4326; 0.0016 0.4854 0.3678; 0.5215 0.9601 0.3669; 0.5066 0.4654 0.3394; 0.0088 0.9696 0.3371; 0.0085 0.4647 0.2675; 0.5060 0.9695 0.2672", "Zr": "0.2588 0.2356 0.6927; 0.7565 0.7344 0.6925; 0.2572 0.7427 0.6013; 0.7667 0.2291 0.6004; 0.7268 0.6977 0.5078; 0.2890 0.2541 0.4922; 0.2492 0.7228 0.3997; 0.7586 0.2091 0.3987; 0.2592 0.2180 0.3075; 0.7568 0.7169 0.3073"}}, "run_times": ["a crystal's r²SCAN+rVV10 relaxation in VASP, with steps from PET-MAD, 10 runs (12 to 24 atoms): 274 to 1,537 s each on 16 vCPUs (AMD EPYC, Intel Xeon).", "a search of the faces with the learned potential PET-MAD, 2 runs (30 atoms): 146 to 268 s each on 16 vCPUs (AMD EPYC).", "a film's r²SCAN+rVV10 relaxation in VASP, with steps from PET-MAD, 5 runs (30 atoms): 387 to 1,422 s each on 16 vCPUs (AMD EPYC, Intel Xeon).", "relaxations with the learned potential PET-MAD, 2 runs (30 atoms): 31 to 52 s each on 8 vCPUs (AMD EPYC).", "a film's single points in VASP, in r²SCAN+rVV10, r²SCAN, PBEsol and the LDA, with Bader's charges by critic2 (30 atoms): 431 s on 16 vCPUs (Intel Xeon).", "a film's one-shot HSE06 single point in VASP, after one in r²SCAN+rVV10 (30 atoms): 290 s on 16 vCPUs (Intel Xeon).", "a film's HSE06 single point in VASP, after one in r²SCAN+rVV10 (30 atoms): 1,692 s on 16 vCPUs (Intel Xeon).", "a crystal's single points in VASP, in r²SCAN+rVV10, r²SCAN, PBEsol and the LDA, with Bader's charges by critic2 (12 atoms): 173 s on 8 vCPUs (AMD EPYC).", "a crystal's one-shot HSE06 single point in VASP, after one in r²SCAN+rVV10, 2 runs (12 atoms): 112 to 197 s each on 8 vCPUs (AMD EPYC).", "a crystal's HSE06 single point in VASP, after one in r²SCAN+rVV10 (12 atoms): 1,066 s on 16 vCPUs (AMD EPYC).", "a crystal's single points in VASP, in r²SCAN+rVV10, r²SCAN, PBEsol and the LDA, with Bader's charges by critic2 (12 atoms): 179 s on 16 vCPUs (AMD EPYC).", "a crystal's HSE06 single point in VASP, after one in r²SCAN+rVV10 (12 atoms): 1,148 s on 32 vCPUs (AMD EPYC).", "a crystal's r²SCAN+rVV10 relaxation in VASP, with steps from PET-MAD, 2 runs (12 atoms): 330 to 446 s each on 8 vCPUs (Intel Xeon)."]}